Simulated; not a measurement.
{"formula": "Bi2Mo2O9", "space_group": "P2_1/c", "property": "a first look at the phonon spectrum and its stability", "method": {"name": "harmonic phonons in a learned potential, starting from the crystal as relaxed in r²SCAN", "program": "the learned potential PET-MAD", "settings": {"potential": "PET-MAD"}, "run_in": "PET-MAD", "by_quantity": ["standard entropy: PET-MAD, harmonic, on a structure that the potential relaxed and DFT didn't, at 298 K", "heat capacity: PET-MAD, harmonic, at constant volume, on a structure that the potential relaxed and DFT didn't, at 298 K", "highest phonon at Γ without LO–TO splitting: PET-MAD, harmonic, on a structure that the potential relaxed and DFT didn't"], "in_general": "The potential, and not DFT, relaxes the crystal. Force constants come from moving each atom in a supercell. A potential has no electric fields or spins, so the LO–TO splitting is missing. In PET-MAD, 14 of 217 non-magnetic crystals known at room temperature have imaginary modes, and nine in ten of the stable ones' entropies lie within 8% of measured ones (CRC Handbook; Robie and Hemingway, 1995). The potential gives the forces, and no DFT is run. Our own scripts relax the crystal, and find the force constants and frequencies at the calculated wavevectors. phonopy interpolates, and the scripts sum over its modes."}, "notes": ["Harmonic phonons in the learned potential PET-MAD, which learned r²SCAN, from moving each atom in a supercell at least 16 Å across. The potential itself relaxed the crystal, to 14.80 Å³ per atom, and every value here is for that structure, which DFT didn't relax. The potential has no electric fields, so a polar insulator's LO–TO splitting is missing, and the top of its spectrum may be too low.", "Dispersion: the lowest and highest modes' frequencies in cm⁻¹ along three lines from Γ, in the reciprocal axes of the conventional cell, up to the wave that doubles the primitive cell. A point with * is interpolated."], "caution": "Some of these results are doubtful; see the notes after them.", "values": {"has_no_imaginary_phonon_by_a_learned_potential": true, "lowest_optical_phonon_at_Γ_(negative_if_imaginary)_by_a_learned_potential_in_cm⁻¹": 34, "highest_phonon_at_Γ_without_the_LO_shift_by_a_learned_potential_in_cm⁻¹": 893, "lowest_phonon_among_the_waves_that_double_the_cell_(negative_if_imaginary)_by_a_learned_potential_in_cm⁻¹": 25, "most_imaginary_phonon_(negative_or_0_if_there_is_none)_by_a_learned_potential_in_cm⁻¹": 0, "top_of_the_phonon_spectrum_by_a_learned_potential_in_cm⁻¹": 912, "mean_phonon_frequency_by_a_learned_potential_in_cm⁻¹": 332, "ratio_of_the_lowest_phonon_gap's_upper_edge_to_its_lower_(1_if_there_is_no_gap)_by_a_learned_potential": 1.06, "zero-point_energy_by_a_learned_potential_in_meV_per_atom": 61.7, "vibrational_entropy_at_298_K_by_a_learned_potential_in_J/(K·mol_of_atoms)": 25.6, "harmonic_heat_capacity_at_298_K_by_a_learned_potential_in_J/(K·mol_of_atoms)": 19.5}, "structure": {"cell": {"a": 11.875, "b": 10.834, "c": 16.846, "beta": 134.59}, "sites": [["Bi", "4e", 0.0036, 0.1232, 0.2438], ["Bi", "4e", 0.3394, 0.6219, 0.2527], ["Bi", "4e", 0.3455, 0.6231, 0.6038], ["Bi", "4e", 0.3571, 0.1205, 0.5998], ["Mo", "4e", 0.0042, 0.6259, 0.921], ["Mo", "4e", 0.0069, 0.6283, 0.5889], ["Mo", "4e", 0.3277, 0.6225, 0.9172], ["Mo", "4e", 0.3373, 0.1323, 0.9206], ["O", "4e", 0.0817, 0.2427, 0.6798], ["O", "4e", 0.0824, 0.5073, 0.8993], ["O", "4e", 0.0925, 0.0075, 0.9067], ["O", "4e", 0.0981, 0.7425, 0.6953], ["O", "4e", 0.1372, 0.2057, 0.0364], ["O", "4e", 0.1491, 0.0549, 0.5988], ["O", "4e", 0.157, 0.5645, 0.6014], ["O", "4e", 0.1687, 0.6876, 0.0577], ["O", "4e", 0.207, 0.5126, 0.8088], ["O", "4e", 0.2158, 0.2536, 0.8984], ["O", "4e", 0.2177, 0.743, 0.9086], ["O", "4e", 0.2246, 0.0122, 0.8218], ["O", "4e", 0.4297, 0.5451, 0.0437], ["O", "4e", 0.443, 0.067, 0.0559], ["O", "4e", 0.4541, 0.692, 0.9066], ["O", "4e", 0.4586, 0.1866, 0.9044], ["O", "4e", 0.4672, 0.7366, 0.7529], ["O", "4e", 0.4735, 0.0074, 0.7478]], "relaxed_in": "r²SCAN", "starting_structure": "a measured one from the Crystallography Open Database"}, "notes_on_the_results": {"notes": ["Stability: no mode is imaginary at the wavevectors that were calculated. Between them the interpolation dips to 45i cm⁻¹ in a few modes, which is probably its own error. A weak instability to a uniform strain can be missed.", "At Γ the optical modes are at 34, 35, 39, 39, 39, 42, 42, 44, 46, 46, 48, 51, 53, 55, 55, 58, 60, 60, 61, 61, 62, 64, 64, 65, 67, 67, 67, 67, 68, 70, 70, 71, 73, 74, 74, 75, 75, 76, 76, 79, 79, 81, 83, 83, 84, 85, 86, 86, 87, 88, 89, 90, 90, 92, 93, 95, 97, 97, 99, 100, 100, 100, 102, 103, 104, 104, 106, 106, 110, 111, 112, 112, 112, 115, 116, 118, 119, 119, 120, 121, 123, 124, 124, 126, 127, 131, 133, 133, 134, 134, 136, 137, 138, 141, 144, 146, 146, 147, 155, 157, 158, 160, 160, 161, 163, 165, 166, 168, 168, 169, 171, 171, 172, 174, 175, 176, 179, 182, 186, 186, 187, 188, 190, 192, 192, 194, 195, 197, 200, 201, 203, 207, 208, 211, 211, 215, 215, 216, 224, 224, 233, 236, 238, 241, 244, 249, 252, 252, 253, 255, 256, 257, 258, 262, 273, 275, 276, 278, 280, 280, 282, 286, 289, 289, 292, 292, 293, 293, 295, 297, 299, 300, 300, 304, 306, 307, 310, 310, 312, 316, 316, 316, 318, 321, 327, 327, 328, 328, 329, 330, 332, 335, 337, 337, 340, 343, 344, 346, 347, 348, 349, 349, 350, 352, 353, 354, 357, 358, 359, 360, 362, 363, 363, 367, 368, 368, 368, 370, 371, 372, 373, 376, 377, 378, 379, 379, 382, 385, 386, 414, 416, 418, 419, 440, 442, 459, 460, 463, 503, 503, 520, 580, 582, 601, 603, 692, 693, 698, 703, 707, 709, 712, 716, 717, 718, 721, 723, 726, 735, 735, 738, 739, 740, 743, 743, 743, 745, 748, 751, 751, 758, 759, 761, 764, 765, 772, 774, 774, 779, 783, 786, 789, 800, 801, 808, 812, 818, 825, 828, 843, 852, 856, 858, 863, 866, 869, 870, 870, 870, 872, 872, 873, 873, 876, 878, 883, 883, 885 and 893 cm⁻¹. The whole spectrum's top is 912 cm⁻¹.", "On the zone's boundary, where a wave doubles the cell, the lowest mode at each point is 25 cm⁻¹ at q = (0, 0, 1/2), 33 cm⁻¹ at q = (1/2, 1/2, 1/2) and 36 cm⁻¹ at q = (1/2, 1/2, 0). The softest has 65% of its kinetic energy on Bi, 20% on Mo and 15% on O. Bi moves furthest. Here q is in the reciprocal axes of the conventional cell.", "Branches, with each element's share of their kinetic energy: 232 from 0 to 390 cm⁻¹ (63% O, 21% Bi, 16% Mo); 4 from 414 to 421 cm⁻¹ (98% O); 8 from 440 to 520 cm⁻¹ (94% O); 4 from 576 to 603 cm⁻¹ (97% O); 64 from 692 to 912 cm⁻¹ (84% O, 16% Mo). The widest gap between them spans 89 cm⁻¹. The lowest gap runs from 390 to 414 cm⁻¹, and the frequency of its upper edge is 1.06 times that of its lower edge.", "The mean frequency is 332 cm⁻¹. By element it is 91 for Bi, 270 for Mo and 399 for O. At 298 K the root-mean-square displacement along one axis, averaged over all directions, is 0.141 Å for Bi, 0.153 Å for Mo and 0.166 Å for O. No displacement here counts as a value, and each may be far off, since they rest on the longest waves, which the interpolation makes too soft.", "The zero-point energy is 61.7 meV per atom, and the vibrational free energy, with it, is 21 meV per atom at 298 K, −85 at 600 K and −280 at 1000 K. At 298 K the entropy is 25.6 and the heat capacity at constant volume 19.5 J/(K·mol of atoms), which is 78% of 3R. These leave out anharmonicity, thermal expansion and any part of the electrons or spins.", "Along (ζ, 0, 0), ζ = 0: 0 (×3), 34, 35, 39, 39, 39, 42, 42, 44, 46, 46, 48, 51, 53, 55, …, 878, 883, 883, 885, 893; ζ = 1/4*: 24i, 22i, 6i, 20, 22, 26, 30, 33, 33, 36, 38, 40, 42, 45, 49, …, 878, 883, 885, 890, 895; ζ = 1/2*: 26i, 24i, 20i, 18i, 6i, 15, 22, 22, 26, 29, 30, 37, 39, 44, 44, …, 879, 880, 882, 884, 895.", "Along (0, ζ, 0), ζ = 0: as above; ζ = 1/4*: 16i, 5i, 14, 23, 30, 33, 37, 37, 38, 41, 42, 43, 47, 48 (×2), 49, …, 880, 882, 888, 899, 902; ζ = 1/2*: 33i (×2), 25 (×2), 28 (×2), 34 (×2), 40 (×2), 41 (×2), 46 (×2), 49 (×2), 51 (×2), 54 (×2), 55 (×2), 59 (×2), 60 (×2), 61 (×2), 63 (×2), …, 873 (×2), 878 (×2), 879 (×2), 891 (×2), 911 (×2).", "Along (0, 0, ζ), ζ = 0: as above; ζ = 1/4*: 13, 13, 19, 34, 35, 35, 37, 40, 41, 41, 44, 46, 48, 48, 53, …, 879, 882, 882, 886, 895; ζ = 1/2: 25 (×2), 25 (×2), 36 (×2), 40 (×2), 42 (×2), 48 (×2), 50 (×2), 53 (×2), 55 (×2), 56 (×2), 59 (×2), 62 (×2), 62 (×2), 65 (×2), 66 (×2), …, 872 (×2), 873 (×2), 879 (×2), 883 (×2), 885 (×2)."], "on_the_method": {"caveats": ["Stability: no mode is imaginary at the wavevectors that were calculated. Between them the interpolation dips to 45i cm⁻¹ in a few modes, which is probably its own error."]}}, "run_times": {"this_calculation": ["The learned potential PET-MAD, relaxation, and finite-displacement phonons in a supercell (416 atoms, 624 displacements): 6.1 min on 16 vCPUs (AMD EPYC).", "phonopy, phonon spectrum and thermal properties from given force constants (104 atoms): 15 s on 4 vCPUs (AMD EPYC).", "phonopy, phonon dispersion from given force constants (104 atoms): 3 s on 4 vCPUs (AMD EPYC).", "Together these used 99 vCPU-minutes."]}}